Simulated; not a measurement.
{"formula": "ZnInGaO4", "space_group": "R3m", "property": "a dopant's or impurity's charge states, levels and formation energy", "of": {"defect": "Er on Zn's site"}, "series": ["Guests on Zn's site in ZnInGaO4 (R3m)", "Er on Zn's site in different crystals"], "results": {"r²SCAN": {"method": {"name": "r²SCAN supercell at one k-point, searched from several starting structures in PBEsol, corrected for its size, and set against HSE06's band edges, with the energies of the states that are stable or nearly so from a larger supercell of 175 atoms, with the 4f electrons of Er held in the core, as many as Er³⁺ has", "program": "VASP 6.6.1 for the supercells and the alignment of the band edges, and our DFT code for the host's permittivities, gap in HSE06 and competing phases, with our own scripts for the search, the relaxations and the size correction", "known_error": "As it's run here, 16 levels of single donors were 0.12 eV from measured ones on average, or 39% of their mean depth. It gave no value for 4 more, which may be the harder ones. The tests of the method as it's run here weren't blind: the calculation, and our rules for which values count, were refined after results on those cases had been seen, though nothing was fitted to them. With earlier builds and no larger supercell, a blind test missed our pass mark on 20 donors, whose depths were 0.15 eV from measured ones on average (75% of the mean depth). Any level at which the 4f shell of Er gains or loses an electron is missing, and so is any charge that needs one. Formation energies were checked only for 8 interstitial 3d metals in Si, and were 0.43 eV (16%) from measured ones on average, and mostly too low.", "formation_energies": "They are VASP's, all raised by 0.34 eV, which is our DFT code's difference from it on single points at a charge of +1, each with its own elements. That is because VASP's PAW files here are lighter. The codes' difference can change with the guest's valence and bonds, so at another charge most of that shift may not apply."}, "values": {"host_band_gap_in_HSE06_eV": 3.03, "stable_charges": [1, 0], "further_charges_may_be_stable": true, "transition_levels": [{"charges": "+1/0", "rests_on": "a hydrogen-like model with r²SCAN's band mass", "above_valence_band_eV": 3.0, "below_conduction_band_eV": 0.03, "kind": "shallow donor"}], "formation_energy_with_fermi_level_at_valence_band_top_eV": {"+1": -2.08, "0": 0.92}, "formation_energy_with_fermi_level_in_mid_gap_eV": -0.57, "growth_for_these_energies": {"favours_the_defect": "most", "chemical_potentials_from_elements_at_0_K_eV": {"Er": -5.07, "Zn": -0.21}, "in_equilibrium_with": ["the phases into which the crystal would decompose, in its place", "solid InO from Alexandria", "solid ZnO from the Materials Project", "solid In₂O₃ from the Materials Project", "solid ZnGa₂O₄ from the Materials Project", "solid Er₃Ga₅O₁₂ from the Materials Project"]}}, "bader_charges": {"method": "Bader's partition of r²SCAN's density in our DFT code, on VASP's structures and spins, in units of e. They are usually much smaller than formal charges.", "by_the_cell's_charge": {"+1": {"guest": 2.14, "atom_that_it_replaces": 1.32, "nearest_neighbours": [{"element": "O", "count": 5, "mean_charge": -1.34, "in_the_perfect_crystal": -1.31}]}}}, "second_code": {"method": "Our DFT code repeated the stable states in r²SCAN as single points on VASP's structures and spins, with its own PAW files and its own energies of the elements. It then searched each for a lower electronic state, with the spin free and the atoms held. The structures, the band edges, any change in a larger supercell and any hydrogen-like estimate are taken from the first calculation, so those aren't checked.", "formation_energy_from_the_elements_in_mid_gap": {"VASP_eV": -5.77, "dft_eV": -5.43, "difference_as_percent": 5.9}, "search_by_charge": {"+1": "It found no state more than 0.05 eV lower."}}}, "HSE06": {"method": {"name": "HSE06 supercell at one k-point, with the atoms relaxed from where r²SCAN left them after a search in PBEsol, and corrected for its size, with r²SCAN's changes of energy in a larger supercell of 175 atoms, with the 4f electrons of Er held in the core, as many as Er³⁺ has", "program": "Our DFT code, after the semilocal runs in VASP 6.6.1, with our own scripts for the search, the relaxations and the size correction", "known_error": "As it's run here, 19 levels of single donors were 0.10 eV from measured ones on average, or 32% of their mean depth. It gave no value for 1 more, which may be the harder ones. The tests of the method as it's run here weren't blind: the calculation, and our rules for which values count, were refined after results on those cases had been seen, though nothing was fitted to them. With an earlier build of VASP, no larger supercell and the atoms held, a blind test missed our pass mark on 20 donors, whose depths were 0.13 eV from measured ones on average (59% of the mean depth). Any level at which the 4f shell of Er gains or loses an electron is missing, and so is any charge that needs one."}, "values": {"host_band_gap_eV": 3.06, "stable_charges": [1, 0], "further_charges_may_be_stable": true, "transition_levels": [{"charges": "+1/0", "rests_on": "a hydrogen-like model with r²SCAN's band mass", "above_valence_band_eV": 3.03, "below_conduction_band_eV": 0.03, "kind": "shallow donor"}]}}, "DD-RSH-CAM": {"method": {"name": "DD-RSH-CAM supercell at one k-point, with the atoms relaxed from where r²SCAN left them after a search in PBEsol, and corrected for its size, with r²SCAN's changes of energy in a larger supercell of 175 atoms, with the 4f electrons of Er held in the core, as many as Er³⁺ has", "program": "Our DFT code, after the semilocal runs in VASP 6.6.1, with our own scripts for the search, the relaxations and the size correction", "known_error": "As it's run here, 20 levels of single donors were 0.15 eV from measured ones on average, or 50% of their mean depth, and mostly too deep. The tests of the method as it's run here weren't blind: the calculation, and our rules for which values count, were refined after results on those cases had been seen, though nothing was fitted to them. With an earlier build of VASP, no larger supercell and the atoms held, a blind test missed our pass mark on 17 donors, whose depths were 0.19 eV from measured ones on average (79% of the mean depth). Any level at which the 4f shell of Er gains or loses an electron is missing, and so is any charge that needs one."}, "values": {"host_band_gap_eV": 4.49, "stable_charges": [1, 0], "further_charges_may_be_stable": true, "transition_levels": [{"charges": "+1/0", "rests_on": "a hydrogen-like model with r²SCAN's band mass", "above_valence_band_eV": 4.46, "below_conduction_band_eV": 0.03, "kind": "shallow donor"}]}}}, "agreement": "The functionals r²SCAN, HSE06 and DD-RSH-CAM agree that this defect can turn positive (a donor level), and that it is stable at a charge of +1 and 0. A level counts here however deep it is, and needn't dope the crystal. Further charges may be stable in each. The one level that can be compared is (+1/0): r²SCAN, HSE06 and DD-RSH-CAM make it shallow by the same hydrogen-like model, and differ by under 1% of the gap. These results aren't independent: the hybrids start from r²SCAN's structures and spins, or from each other's, and try no other charge, and r²SCAN takes HSE06's band edges.", "formation_energy_from_the_elements_in_mid_gap": {"about": "The guest comes from its element at 0 K, and any atom that it replaces returns to its own, so no compound limits their chemical potentials. The Fermi level is in the middle of HSE06's gap, and each method has its own lowest charge there. The elements have r²SCAN's structures and magnetic orders in each method, but for weak moments and moves worth under 0.05 eV, and any change that r²SCAN found in a larger supercell is added in each. Unless it's noted otherwise, the r²SCAN and rev-vdW-DF2 values are VASP's, shifted by our DFT code's difference from it on single points in r²SCAN. The HSE06 value comes from the same code and supercells as its levels, with no dispersion forces. The rev-vdW-DF2 value comes from single points in VASP on r²SCAN's structures and spins, at each charge within 0.5 eV of the lowest in r²SCAN. HSE06's and rev-vdW-DF2's formation energies haven't been checked against measurements. The shift of VASP's values is 0.34 eV upwards. The 4f electrons of Er are held in the core, in the metal too, which may move all these values alike by some tenths of an eV.", "r²SCAN": {"program": "VASP, shifted towards our DFT code", "charge": 1, "energy_eV": -5.43}, "HSE06": {"program": "our DFT code", "charge": 1, "energy_eV": -5.28, "by_charge_with_fermi_level_at_valence_band_top_eV": {"+1": -6.8}}, "rev-vdW-DF2": {"program": "VASP, shifted towards our DFT code", "charge": 1, "energy_eV": -5.1}, "agreement": {"on_the_sign": "they agree", "spread_eV": 0.33, "spread_as_percent_of_the_mean_size": 6}}, "explaining_quantities": {"about": "These are for the first supercell, and the charges that came out stable, except those whose energy is only an estimate. Each functional relaxes from the last one's structure, and stops once it's predicted to gain under 8 meV more (16 in r²SCAN, after its first step), so distances may be a few hundredths of an Å off its own minimum, or still the last one's. One k-point can split bonds that should be equal, by as much as 6% for a soft centre in a narrow gap, and so a splitting of that size doesn't show a real distortion. A guest's move off its site may be false too. Orbitals are Kohn–Sham ones at the supercell's one k-point, which misses the band edges, and count from that functional's own valence-band top with no correction for the cell's charge, so they aren't transition levels. The nearest atoms needn't all be bonded.", "host_band_edges_on_r²SCAN's_structure_with_the_mean_potentials_aligned": {"r²SCAN": {"valence_band_top_eV": 0.0, "conduction_band_bottom_eV": 1.76}, "HSE06": {"valence_band_top_eV": -0.96, "conduction_band_bottom_eV": 2.07}}, "host_static_permittivity_in_r²SCAN_principal_values": [9.4, 9.4, 13.0], "r²SCAN": {"moments_and_shares": "within VASP's atomic spheres", "nearest_atoms_of_the_replaced_atom_Å": {"O": [1.97, 1.99, 1.99, 1.99]}, "by_charge": {"+1": {"nearest_atoms_Å": {"O": [2.1, 2.11, 2.11, 2.11, 2.38]}, "guest_off_its_site_Å": 0.02, "largest_move_of_a_host_atom_Å": 0.13, "the_cell's_moment_μB": 0, "highest_filled_orbital": {"eV": -0.27, "percent_on_the_guest": 1}, "lowest_empty_orbital": {"eV": 2.71, "percent_on_the_guest": 1}}}}, "HSE06": {"moments_and_shares": "Hirshfeld's and Voronoi's, in our DFT code", "nearest_atoms_of_the_replaced_atom_Å": {"O": [1.98, 2.0, 2.0, 2.0]}, "by_charge": {"+1": {"nearest_atoms_Å": {"O": [2.12, 2.12, 2.13, 2.13, 2.4]}, "guest_off_its_site_Å": 0.02, "largest_move_of_a_host_atom_Å": 0.14, "the_cell's_moment_μB": 0, "highest_filled_orbital": {"eV": -0.26, "percent_on_the_guest": 0}, "lowest_empty_orbital": {"eV": 4.02, "percent_on_the_guest": 1}}}}, "DD-RSH-CAM": {"moments_and_shares": "Hirshfeld's and Voronoi's, in our DFT code", "nearest_atoms_of_the_replaced_atom_Å": {"O": [1.99, 2.0, 2.0, 2.0]}, "by_charge": {"+1": {"nearest_atoms_Å": {"O": [2.12, 2.13, 2.13, 2.13, 2.4]}, "guest_off_its_site_Å": 0.01, "largest_move_of_a_host_atom_Å": 0.13, "the_cell's_moment_μB": 0, "highest_filled_orbital": {"eV": -0.16, "percent_on_the_guest": 0}, "lowest_empty_orbital": {"eV": 5.49, "percent_on_the_guest": 1}}}}}, "structure": {"host": {"relaxed_in": "r²SCAN", "relaxed_by": "our DFT code", "cell": {"a": 3.311, "c": 25.765}, "sites": [["Zn", "3a", 0, 0, 0], ["In", "3a", 0, 0, 0.2157], ["Ga", "3a", 0, 0, 0.4317], ["O", "3a", 0, 0, 0.0977], ["O", "3a", 0, 0, 0.3553], ["O", "3a", 0, 0, 0.5074], ["O", "3a", 0, 0, 0.9235]], "starting_structure": "a calculated one from the Materials Project"}, "defect_in_r²SCAN": {"supercell_vectors_Å": [[-4.966, -8.601, 0.0], [4.966, -8.601, 0.0], [-1.655, -4.779, 8.588]], "the_16_nearest_atoms_from_the_guest_by_charge_Å": {"+1": [["O", -0.01, 0.01, -2.1], ["O", 1.76, -1.02, 0.57], ["O", -0.01, 2.03, 0.57], ["O", -1.77, -1.01, 0.57], ["O", 0.0, 0.0, 2.38], ["Ga", -0.01, 1.95, 2.56], ["Ga", -1.7, -0.96, 2.56], ["Ga", 1.69, -0.97, 2.57], ["Zn", 1.68, 2.91, -0.03], ["Zn", 1.68, -2.92, -0.03], ["Zn", -1.68, -2.91, -0.02], ["Zn", 3.37, 0.0, -0.03], ["Zn", -1.7, 2.92, -0.04], ["Zn", -3.38, 0.01, -0.04], ["In", 1.67, -0.96, -3.13], ["In", -0.01, 1.93, -3.14]]}}}, "notes": {"on all the methods": ["Charges from +1 to −1 were calculated, in a supercell of 63 atoms whose images lie 9.9 Å apart. There, at one mean-value k-point, away from Γ, VASP relaxed 15 defect structures with PBEsol, and then, with r²SCAN, the best at each charge that the defect held. A relaxation stops, often at its first step in the second functional, once it is predicted to gain under 4 meV more in the first or 8 meV in the second (16 after its first step), and that gain is counted. One that runs out of steps may have up to 50 meV left. The size correction (after Kumagai and Oba) uses a static permittivity of 9.4 to 13.0 by axis. Of the structures in PBEsol, 4 began from random distortions, at a charge of +1. Where PBEsol left other forms near the best there, the lowest few were relaxed in r²SCAN too. That stage found no clearly lower state that is counted.", "The 4f electrons of Er are held in the core, so any band edge, level or trapping that they would bring is left out. At a charge of −1 the extra electrons spread widely from each of the search's usual starting structures that settled in PBEsol, whose conduction band lies too low. So four distorted starting structures were relaxed again at a k-point where that band lies 1.12 eV higher. None gave a settled structure with those electrons localised in the gap. A DX centre isn't ruled out.", "Only the nearest neighbours are listed, so longer bonds may be left out.", "Every value leaves out spin–orbit coupling, which in r²SCAN narrows the host's gap by 0.02 eV (1%).", "The host was relaxed with its symmetry kept. On a coarser k-mesh that both codes took, VASP's gap with the supercell's PAW files differs from our DFT code's in HSE06 by −0.051 eV (−1.7%), and in DD-RSH-CAM by −0.065 eV (−1.5%). The conduction-band bottom is set by our DFT code's gap, so depths below it from VASP's cells would change by as much against VASP's own.", "DD-RSH-CAM's share of exact exchange comes from the electronic permittivity in r²SCAN, and wasn't made self-consistent. Fitted to the screening in the random-phase approximation on r²SCAN's bands, its inverse range is 1.45 Å⁻¹.", "The search can still miss a lower structure. In 91 settled defects of a random sample, twelve further random starting structures at each charge that they held lowered the least energy at some Fermi level by over 0.1 eV in 11, in r²SCAN's first supercell. The median of those falls was 0.4 eV (17% of the gap), and the largest 1.9 eV. Counting unstable charges too, 27 of 424 states fell by over 0.1 eV. This record's values include no such further random structures.", "To scale any error here, 0.1 eV is 3.3% of this crystal's gap in HSE06. The tests and other runs of ours that the methods' notes cite mostly used earlier builds of the programs."], "on r²SCAN": ["Aligned by the mean electrostatic potential, HSE06's valence-band top lies 0.96 eV below r²SCAN's, and its conduction-band bottom 0.32 eV above r²SCAN's, whose gap is 1.76 eV with the supercell's settings. Unless it is said below, a deep level stays put while those edges move, so its depth changes by that edge's shift.", "With r²SCAN, VASP also relaxed the states that are stable or nearly so in a larger supercell, of 175 atoms whose images lie 12.8 Å apart, and corrected them likewise. That changed their energies by −0.05 eV at +1. The results include those changes, while the structures are the first cell's. Any other charge takes the change of the nearest one that was repeated. Counting from the valence-band top, the first cell alone gave (+1/0) shallow, about 0.029 eV from the conduction-band bottom by a hydrogen-like model.", "The level (+1/0) is shallow: no deeper state of its electron was found by a search that began in PBEsol, and a hydrogen-like model with a calculated band mass of 0.23 free-electron masses binds it by roughly 0.029 eV.", "At a charge of +1, it has 5 O at 2.10 to 2.38 Å, where Zn had 5 O at 1.97 to 2.52 Å.", "These energies put the crystal 22 meV per atom above its competing phases of other formulas, which is within the functional's error, so it is taken as level with them, which narrows the chemical potentials' range or fixes them.", "O₂ is taken as no richer than at 1000 K and 1 bar, and all else is at 0 K. With the Fermi level less than 2.08 eV above the valence-band top its energy is below zero, so it would form until it had pushed the Fermi level back.", "HSE06 often makes so wide a gap too narrow, by a few tenths of an eV or, in the widest, by over 2 eV, so levels may lie further from one edge or both than is given, and one just inside the true gap may be missed. The edges' error also passes into the formation energies of charged states, and of those with a shallow or localised carrier.", "The chemical potentials rest on energies at 0 K in r²SCAN, by our DFT code, of the elements, the host and any competing phases, each relaxed within its symmetry and searched for lower magnetic states in small cells. Those phases were picked from lists of known and predicted crystals by earlier calculations and learned potentials' estimates, so one may have been missed. Unmeasured cells that seem to be only the host with a little of the guest weren't counted.", "The potentials depend on a compound of which our lists have no measured structure. If it isn't really so stable, the defect would usually cost less.", "In our DFT code's runs too the 4f electrons of Er were held in the core, which can put a potential that is counted from the metal some tenths of an eV off."], "on HSE06": ["Our DFT code then relaxed the perfect cell and two of the defect's structures in HSE06, on the same lattice. The perfect cell's atoms moved by up to 0.01 Å, which gained 0.02 eV, and the defect's structures were given the same moves beforehand. The valence-band top and the gap of 3.06 eV are HSE06's by our DFT code for the crystal's own cell, whose atoms were relaxed likewise, but on a k-mesh and with its symmetry kept. That widened the gap by 0.03 eV.", "At each structure's end our DFT code searched for a lower electronic state, with the net spin free. The atoms were held in that search, so it can miss a state that is lower only once they have moved. For the states that count it found none more than 0.03 eV lower.", "With r²SCAN, VASP also relaxed the states that are stable or nearly so in a larger supercell, of 175 atoms whose images lie 12.8 Å apart, and corrected them likewise. That changed their energies by −0.05 eV at +1. HSE06 wasn't run in that cell, and its energies at those charges are given the same changes. Any other charge takes the change of the nearest one that was repeated.", "As the Fermi level rises through the gap, the defect's charge goes from +1 to 0. (+1/0) is shallow: no deeper state of its electron was found, and a hydrogen-like model with a calculated band mass of 0.23 free-electron masses binds it by roughly 0.029 eV. No negative state was found to be stable in the gap.", "Counting from the valence-band top, the study from r²SCAN's energies, in HSE06's gap of 3.03 eV on r²SCAN's structure, has (+1/0) shallow, about 0.029 eV from the conduction-band bottom by a hydrogen-like model.", "At a charge of +1, it has 5 O at 2.12 to 2.40 Å, where Zn had 5 O at 1.98 to 2.52 Å.", "In HSE06 some of the charge is in a band at a charge of 0, so that state is left out.", "The defect's own relaxation in HSE06 gained 0.02 eV at +1.", "These further numbers aren't settled. A state at a charge of 0 isn't counted, since some of the charge is in a band. If it is counted, then by HSE06's own states, at +1 and 0, (+1/0) lies 0.65 eV inside the conduction band. The energy of so spread an electron depends on the cell. At its one k-point, the perfect crystal's lowest empty level lies 0.99 eV above the conduction-band bottom, and the electron gains up to 0.18 eV by exchange with itself.", "A shallow level's depth isn't the hybrid's own, since the model takes the mass and permittivity that the study in r²SCAN used. HSE06 often makes so wide a gap too narrow, by a few tenths of an eV or, in the widest, by over 2 eV, so levels may lie further from one edge or both than is given, and one just inside the true gap may be missed."], "on DD-RSH-CAM": ["Our DFT code then relaxed the perfect cell and two of the defect's structures in DD-RSH-CAM, on the same lattice. The perfect cell's atoms moved by up to 0.02 Å, which gained 0.06 eV, and the defect's structures were given the same moves beforehand. The valence-band top and the gap of 4.49 eV are DD-RSH-CAM's by our DFT code for the crystal's own cell, whose atoms were relaxed likewise, but on a k-mesh and with its symmetry kept. That widened the gap by 0.06 eV. DD-RSH-CAM's share of exact exchange falls from 100% at short range to 24% at long range, which is the inverse of the crystal's electronic permittivity, and is half way between at 0.3 Å.", "At each structure's end our DFT code searched for a lower electronic state, with the net spin free. The atoms were held in that search, so it can miss a state that is lower only once they have moved. For the states that count it found none more than 0.03 eV lower.", "With r²SCAN, VASP also relaxed the states that are stable or nearly so in a larger supercell, of 175 atoms whose images lie 12.8 Å apart, and corrected them likewise. That changed their energies by −0.05 eV at +1. DD-RSH-CAM wasn't run in that cell, and its energies at those charges are given the same changes. Any other charge takes the change of the nearest one that was repeated.", "As the Fermi level rises through the gap, the defect's charge goes from +1 to 0. (+1/0) is shallow: no deeper state of its electron was found, and a hydrogen-like model with a calculated band mass of 0.23 free-electron masses binds it by roughly 0.029 eV. No negative state was found to be stable in the gap.", "Counting from the valence-band top, the study from r²SCAN's energies, in HSE06's gap of 3.0 eV, has (+1/0) shallow, about 0.029 eV from the conduction-band bottom by a hydrogen-like model.", "At a charge of +1, it has 5 O at 2.12 to 2.40 Å, where Zn had 5 O at 1.99 to 2.52 Å.", "In DD-RSH-CAM some of the charge is in a band at a charge of 0, so that state is left out.", "The defect's own relaxation in DD-RSH-CAM gained 0.01 eV at +1.", "These further numbers aren't settled. A state at a charge of 0 isn't counted, since some of the charge is in a band. If it is counted, then by DD-RSH-CAM's own states, at +1 and 0, (+1/0) lies 0.36 eV inside the conduction band. The energy of so spread an electron depends on the cell. At its one k-point, the perfect crystal's lowest empty level lies 1.03 eV above the conduction-band bottom, and the electron gains up to 0.48 eV by exchange with itself.", "A shallow level's depth isn't the hybrid's own, since the model takes the mass and permittivity that the study in r²SCAN used. In our tests on oxides of Zn, Cd or main-group metals, DD-RSH-CAM's gap was usually wider than the measured one, in nine of them by 0.7 eV on average. So this gap may be too wide, and levels may lie nearer one edge or both than is given."]}, "run_times": ["HSE06 single point, with a search for lower states, in our DFT code (63 atoms): 171 s on 8 vCPUs (AMD EPYC).", "HSE06 relaxation, with a search for lower states, in our DFT code (63 atoms): 124 s on 8 vCPUs (AMD EPYC).", "HSE06 band edges of the host in our DFT code (7 atoms): 11 s on 16 vCPUs (AMD EPYC).", "HSE06 relaxation of the host's own cell in our DFT code (7 atoms): 36 s on 8 vCPUs (AMD EPYC).", "HSE06 band edges of the host in our DFT code (7 atoms): 19 s on 8 vCPUs (AMD EPYC).", "HSE06 relaxation, with a search for lower states, in our DFT code, 2 runs (63 atoms): 16 to 24 s each on one H200.", "DD-RSH-CAM single point, with a search for lower states, in our DFT code (63 atoms): 296 s on 8 vCPUs (AMD EPYC).", "DD-RSH-CAM relaxation, with a search for lower states, in our DFT code (63 atoms): 214 s on 8 vCPUs (AMD EPYC).", "DD-RSH-CAM band edges of the host in our DFT code (7 atoms): 19 s on 16 vCPUs (AMD EPYC).", "DD-RSH-CAM relaxation of the host's own cell in our DFT code (7 atoms): 60 s on 8 vCPUs (AMD EPYC).", "DD-RSH-CAM band edges of the host in our DFT code (7 atoms): 63 s on 8 vCPUs (Intel Xeon).", "DD-RSH-CAM relaxation, with a search for lower states, in our DFT code (63 atoms): 28 s on one H200.", "DD-RSH-CAM relaxation, with a search for lower states, in our DFT code (63 atoms): 23 s on one H100.", "HSE06 single point of a reference in our DFT code, 2 runs (2 atoms): 28 to 30 s each on 8 vCPUs (AMD EPYC).", "r²SCAN single point, with a search for lower states, in our DFT code, 2 runs (63 atoms): 27 to 30 s each on 8 vCPUs (AMD EPYC).", "r²SCAN single point of a reference in our DFT code, 2 runs (2 atoms): 5 to 6 s each on 8 vCPUs (AMD EPYC)."]}